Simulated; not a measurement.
{"formula": "RbBaMnS4", "space_group": "P2_1/m", "property": "effective masses", "method": {"name": "r²SCAN+rVV10 without spin–orbit coupling or phonons, as the bare bands' conductivity masses, averaged over each edge's carriers at 300 K", "program": "The DFT code and BoltzTraP2 26.3.1", "known_error": "We have no test on magnets, whose masses depend strongly on the functional."}, "notes": ["A carrier's mass is the harmonic mean over directions.", "The distance to the next band is the least at one k-point, among the states within 0.1 eV of the edge.", "A density-of-states mass is that of one band with both spins which would hold as many carriers.", "The moments are held in their order, which a real crystal may have lost at 300 K. Another order, even of nearly the same energy, can halve or double a heavy mass.", "Coordinates of k are in the reciprocal axes of the conventional cell.", "The remaining notes are on the crystal's structure and ground state.", "Without a U, the gap in r²SCAN+rVV10 of a compound with moments on an open d shell can be several times too narrow.", "r²SCAN+rVV10 can choose the wrong magnetic order, or give one to a crystal that really has none."], "caution": "Some of these results are doubtful; see the notes after them.", "values": {"electron_mass_mₑ": 1.0, "electron_masses_by_direction_mₑ": {"at 19° from a": 0.74, "along b": 0.91, "at 19° from the normal to the ab plane": 2.4}, "electron_density_of_states_mass_mₑ": 0.68, "effective_density_of_conduction_states_at_300_K_per_cm3": 1.4e+19, "conduction_bottom_at": "zone-boundary point k = (0.5, 0, −0.5)", "distance_to_the_next_conduction_band_of_its_spin_eV": 0.2, "distance_to_the_conduction_bottom_of_the_other_spin_eV": 0.93, "hole_mass_mₑ": 1.6, "hole_masses_by_direction_mₑ": {"normal to the bc plane": 1.0, "along b": 1.9, "along c": 2.9}, "hole_density_of_states_mass_mₑ": 1.6, "effective_density_of_valence_states_at_300_K_per_cm3": 5.2e+19, "valence_top_at": "near k = (0.5, 0.41, −0.5)", "distance_to_the_next_valence_band_of_its_spin_eV": 0.0, "distance_to_the_valence_top_of_the_other_spin_eV": 0.27}, "structure": {"cell": {"a": 6.542, "b": 6.665, "c": 9.348, "beta": 109.26}, "sites": [["Rb", "2e", 0.1682, 0.25, 0.409], ["Ba", "2e", 0.2807, 0.25, 0.9701], ["Mn", "2e", 0.6708, 0.25, 0.7819], ["S", "2e", 0.822, 0.25, 0.0227], ["S", "2e", 0.8931, 0.25, 0.6651], ["S", "4f", 0.4681, -0.0002, 0.7299]], "relaxed_in": "r²SCAN+rVV10", "starting_structure": "a calculated one from the Alexandria database"}, "ground_state": {"method": "r²SCAN+rVV10", "program": "dft", "energy_above_hull_meV_per_atom": 72, "magnetic_order": "ferromagnetic"}, "notes_on_the_results": {"notes": ["HSE06 puts the valence top at zone-boundary point k = (0.5, 0, 0), so the holes' masses may differ from these.", "The gap of these bands, 0.60 eV, is well under HSE06's, 1.25, but HSE06 can overstate the gaps of such compounds, so either may be the nearer."]}, "run_times": {"this_property": ["r²SCAN+rVV10 single point with band energies, 7 runs (14 atoms, 128 k-points, spin-polarised): from 14 s (bands at 1 k-point) to 2.0 min (bands at 320 k-points) on 16 vCPUs (Intel Xeon), summing to 6.6 min.", "BoltzTraP2, band interpolation and Boltzmann transport (14 atoms, 10 bands, 625 irreducible k-points): 24 s on 4 vCPUs (Intel Xeon).", "Together these used 1.8 vCPU-hours."]}}